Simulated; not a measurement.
{"formula": "Ag2PbCl4", "space_group": "C2/m", "property": "orbital make-up of the electronic states", "method": {"name": "r²SCAN+rVV10, with Löwdin's projections of the states", "program": "our DFT code", "known_error": "In our tests on 61 crystals, our DFT code and VASP agreed within 0.05 eV on a centre and 1 point on a share nine times in ten, but another choice of orbitals often changes a share by 10 to 60% of itself, and typically moves a centre by 0.1 eV, or by 0.3 for an early metal's d and 0.7 for a metal's p."}, "notes": ["Our DFT code projects the states on free atoms' orbitals, made orthogonal by Löwdin's method, and our own script averages over energy, so counts and shares are approximate.", "A shell's centre is the mean energy of the middle 80% of its filled states, over all its element's atoms, and its marks are the means around their 10% and 90% points. Its count includes its share of the bonds, so a formally empty shell has one too.", "Energies are from the valence-band top, and states are counted down to −12 eV, or −17 for Pb 6s, Pb 6p and Cl 3p. A shell may have gaps between its marks, so its centre is a mean and needn't be a level. Weight in a distant band can pull a mark far out, and the centre too.", "The shares of the highest filled and the lowest empty state are means over any states that are degenerate with them. Those within 0.3 eV can differ, since a flatter band nearby can outweigh that state.", "These states are calculated without spin–orbit coupling, which would split Pb 6p.", "The remaining notes are on the crystal's structure and ground state.", "r²SCAN+rVV10 puts Cu's and Ag's filled d levels too high, so such a compound's gap is typically 1 to 2 eV too narrow, and can close.", "With spin–orbit coupling a gap in r²SCAN+rVV10 is usually too narrow, so it needn't be nearer the real one than the gap without."], "caution": "Some of these results are doubtful; see the notes after them.", "structure": {"cell": {"a": 11.533, "b": 4.354, "c": 7.612, "beta": 102.88}, "sites": [["Ag", "4i", 0.3726, 0, 0.442], ["Pb", "2a", 0, 0, 0], ["Cl", "4i", 0.123, 0, 0.3772], ["Cl", "4i", 0.3675, 0, 0.1101]], "relaxed_in": "r²SCAN+rVV10", "starting_structure": "a calculated one from the Alexandria database"}, "values": {"filled_shells": {"Ag 4d": {"electrons_per_atom": 9.9, "centre_eV": -1.97, "lower_mark_eV": -3.6, "upper_mark_eV": -0.6}, "Pb 6s": {"electrons_per_atom": 2.0, "centre_eV": -6.31, "lower_mark_eV": -7.8, "upper_mark_eV": -0.8}, "Pb 6p": {"electrons_per_atom": 1.2, "centre_eV": null, "lower_mark_eV": null, "upper_mark_eV": -1.4}, "Cl 3p": {"electrons_per_atom": 5.5, "centre_eV": -2.54, "lower_mark_eV": -4.0, "upper_mark_eV": -0.6}}, "shares_within_0.3_eV_of_the_valence_band_top_percent": {"Ag 4d": 48, "Cl 3p": 47, "Pb 6s": 3, "the rest": 1}, "shares_within_0.3_eV_of_the_conduction_band_bottom_percent": {"Pb 6p": 16, "Cl 3p": 15, "Ag 4d": 2, "Pb 6s": 1, "the rest": 65}, "shares_of_the_highest_filled_state_percent": {"Cl 3p": 55, "Ag 4d": 36, "Pb 6s": 8, "the rest": 1}, "shares_of_the_lowest_empty_state_percent": {"Pb 6p": 20, "Cl 3p": 12, "Ag 4d": 2, "Pb 6s": 2, "the rest": 65}}, "ground_state": {"method": "r²SCAN+rVV10", "program": "our DFT code", "energy_above_hull_meV_per_atom": 62, "magnetic_order": "none"}, "notes_on_the_results": {"notes": ["Part of Pb 6p lies far down, among the s bands, which pull its lower mark down to −14.7 eV, and can pull its centre too, which comes out at −4.88 eV, so neither is given as a value.", "The rest of the states lies in shells that aren't named, such as most elements' outer s, or in no orbital, as between the atoms. At the conduction-band bottom it is so large that the named shells are a poor description. Most metals' empty p shells aren't projected on, so their neighbours' counts and shares take in part of that weight."]}, "run_times": {"this_property": ["Our DFT code, r²SCAN+rVV10 single point with density of states (7 atoms, 144 k-points, 1,568-point k-mesh for the density of states): 46 s on 16 vCPUs (Intel Xeon)."]}}